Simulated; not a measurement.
{"formula": "AcScZn2Al2", "space_group": "P-3m1", "property": "magnetic ground state among collinear orders", "method": {"name": "r²SCAN", "program": "dft", "known_error": "On metals with no moment on V to Ni or in an f shell in our tests, it told rightly whether a magnet has a net moment or is an antiferromagnet in 4 of 7, gave moments to 7 of 18 that have no magnetic order, and made weak magnets' moments several times too large."}, "notes": ["The moments are spins alone, and a site's is that within a sphere whose radius is about 0.4 of its atom's shortest bond.", "The values with spin–orbit coupling rest on a further run, with no atom moved and the spins started along c. All the others leave it out."], "caution": "Some of these results are doubtful; see the notes after them.", "structure": {"cell": {"a": 4.434, "c": 7.707}, "sites": [["Ac", "1a", 0, 0, 0], ["Sc", "1b", 0, 0, 0.5], ["Zn", "2d", "1/3", "2/3", 0.3161], ["Al", "2d", "1/3", "2/3", 0.6977]], "relaxed_in": "r²SCAN", "starting_structure": "a calculated one from the Alexandria database"}, "values": {"magnetic_order": "ferromagnetic", "kind_of_order_is_decided_in_this_method": false, "net_moment_μB_per_formula_unit": 0.37, "magnetisation_T": 0.033, "site_moments_μB": {"Ac": 0.06, "Sc": 0.08}, "spin_polarisation_at_fermi_level_percent": -20, "with_spin_orbit": {"net_spin_moment_μB_per_formula_unit": 0.13}, "without_it_on_the_same_k_points": {"net_spin_moment_μB_per_formula_unit": 0.14}, "list_of_orders": [{"order": "parallel spins", "energy_meV_per_magnetic_atom": -2.1}, {"order": "no moments", "energy_meV_per_magnetic_atom": 0}]}, "ground_state": {"method": "r²SCAN", "program": "dft", "energy_above_hull_meV_per_atom": 0}, "notes_on_the_results": {"notes": ["By their coarse meshes of k-points, the list's energies can be several meV off.", "The polarisation is averaged over about 0.1 eV, and is negative since it favours the minority spin.", "The magnetic order is undecided, since the lowest states are too close to rank with confidence. One of them has no moments, and the values are for another. DFT often gives a metal weak moments that the real one lacks, so this one's may not be real.", "This is the lowest state found from six collinear starts. The list's distances and energies, per Ac or Sc atom, are from rougher runs with fewer k-points, on the structure relaxed from parallel spins. With the full k-points, and relaxed only where that promised a gain, the best other state lies 2.5 meV per Ac or Sc atom higher.", "Its states at the Fermi level have no value with spin–orbit coupling, since the ground state and the further runs with it and without it don't all have the same net moment, which may or may not be the coupling's doing."]}}